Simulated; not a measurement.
{"formula": "BaTiIrO6", "space_group": "P312", "property": "refractive index and optical absorption", "method": {"name": "r²SCAN by independent particles, moved to HSE06's gap, without excitons, local fields, phonons or spin–orbit coupling", "program": "dft", "known_error": "We have no test on magnets, and in our tests on 54 other crystals with direct gaps over 1.2 eV, it missed the refractive index measured below the gap by 3% on average."}, "notes": ["Spin–orbit coupling, which is left out, may change the gap and this spectrum.", "The onsets share the error of HSE06's gap. In our one test on a magnet of a 4d or 5d metal HSE06's gap was about 2 eV wider than the measured one, and in 44 magnetic insulators of 3d metals it missed by 0.7 eV on average.", "The remaining notes are on the crystal's structure and ground state.", "With spin–orbit coupling a gap in r²SCAN is usually too narrow, so it needn't be nearer the real one than the gap without.", "The magnetic orders were compared without spin–orbit coupling, which is strong on Ir, and can change which is lowest.", "r²SCAN can choose the wrong magnetic order, or give one to a crystal that really has none."], "caution": "Some of these results are doubtful; see the notes after them.", "values": {"refractive_index_at_long_wavelengths": 2.32, "electronic_permittivity": 5.38, "refractive_index_at_589_nm": 2.74, "refractive_index_at_589_nm_by_polarisation": {"across c": 2.9, "along c": 2.38}, "birefringence_at_long_wavelengths": 0.274, "birefringence_at_589_nm": 0.716, "abbe_number": null, "onset_of_direct_absorption_at_1_per_μm_eV": 2.09, "onset_above_band_gap_eV": 0.09, "onset_of_direct_absorption_at_10_per_μm_eV": 2.3, "direct_absorption_at_589_nm_per_μm": 1.2, "efficiency_of_an_ideal_solar_cell_0.5_μm_thick_by_direct_absorption_percent": 19.5}, "structure": {"cell": {"a": 5.192, "c": 5.76}, "sites": [["Ba", "1a", 0, 0, 0], ["Ti", "1d", "1/3", "2/3", 0.5], ["Ir", "1f", "2/3", "1/3", 0.5], ["O", "6l", 0.3868, 0.0052, 0.6881]], "relaxed_in": "r²SCAN", "starting_structure": "a calculated one from the Alexandria database"}, "ground_state": {"method": "r²SCAN", "program": "dft", "energy_above_hull_meV_per_atom": 35, "magnetic_order": "antiferromagnetic", "kind_of_order_is_decided_in_this_method": false}, "notes_on_the_results": {"notes": ["Every transition is moved up by 1.19 eV, which makes the least direct gap 2.04 eV, as in HSE06. The band gap in HSE06 is 2.00 eV, and without phonons nothing is absorbed between the two.", "The transition across r²SCAN's least direct gap is weak: its Kane energy 2|p|²/m is 0.01 eV, as a mean over polarisations (0.01 across c and 0.02 along c). No transition at that point up to 3.0 eV higher has a mean Kane energy of 1 eV.", "Some polarisation reaches 1 per μm at 2.05 eV, and at 2.23 eV all of them do, a spread of 0.19 eV. By axis, it is first reached at 2.11 eV across c and 2.06 eV along c. In between, the strongest absorption falls back to 1.8 per μm, at 2.13 eV.", "Up to 9 eV, the mean ε₂, smoothed, has 6 peaks, of which the lowest in energy and the most prominent are 4.3 at 2.6 eV, 6.6 at 3.8 eV, 4.1 at 6.2 eV and 6.3 at 8.6 eV.", "Light of 589 nm lies above the direct gap, so the index there is the real part of a complex one, which we haven't tested and which can change fast with the wavelength. The mean index rises by 0.6974 from 656 to 486 nm, for an Abbe number of 2.5, which doesn't count, since the crystal absorbs at or near those wavelengths.", "Sunlight (AM1.5G) offers 14.7 mA/cm² above the band gap of 2.00 eV, of which a film 500 nm thick on a mirror, with no reflection at its front, absorbs 12.5. With only the radiative loss of a perfect absorber with that gap, a film's efficiency would be 19.5%. That is as uncertain as the absorption near the edge.", "The shift exceeds the gap that it corrects, so the strength of the absorption near the edge is uncertain. Where that absorption is strong, the index is uncertain too, even at long wavelengths. In a magnet one shift for all transitions is crude, and those within an ion's own shell, which colour many such crystals, are missing. Its magnetic order, with its orbitals, has less symmetry than the given structure, and so adds to any difference between polarisations. Domains, or warmth, would average that part out. If p, d or f levels of Ir form a band edge, spin–orbit coupling mixes them, which can brighten a weak or forbidden transition, though not one that parity forbids, and can shrink the spread between polarisations.", "The order of its spins splits polarisations that the given structure makes alike, so the spread of the onsets is unsure, and the birefringence may owe something to that order.", "The remaining notes are on the crystal's structure and ground state.", "The magnetic order is undecided, since the states that were compared may fill their orbitals differently.", "Without a U, the gap in r²SCAN of a compound with moments on an open d shell can be several times too narrow."]}, "run_times": {"this_property": ["HSE06 single point with band energies (18 atoms, 24 k-points, bands at 5 k-points, spin-polarised): 81 s on 16 vCPUs (AMD EPYC).", "r²SCAN single point with independent-particle optics, 2 runs (18 atoms, 150 k-points, spin-polarised): 73 s (1 k-point for the optics, 54 empty bands) and 14 min (87 empty bands) on 16 vCPUs (AMD EPYC).", "Together these used 4.4 vCPU-hours."]}}